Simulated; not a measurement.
{"formula": "CdZn4O5", "space_group": "I-4m2", "property": "point defect", "of": {"defect": "Cd vacancy"}, "method": {"name": "HSE06 supercell at one k-point, with the atoms held where r²SCAN left them after a search in PBEsol, and corrected for its size", "program": "VASP 6.6.1, with our DFT code for the band gap and the permittivities, and pydefect 0.10.1 for the correction", "known_error": "This sort of defect wasn't checked systematically, but donors' levels deeper than 0.1 eV were 0.3 eV from measured ones on average, and anion vacancies' 0.5 eV; it binds localised holes less deeply than our study in r²SCAN, by up to 2 eV in the widest gaps."}, "notes": ["Charges from +2 to −2 were calculated, in a supercell of 90 atoms whose images lie 9.8 Å apart. There, at one mean-value k-point, away from Γ, VASP relaxed 21 defect structures with PBEsol, and then, with r²SCAN, the best at each charge that the defect held. A relaxation stops, often at its first step in the second functional, once it is predicted to gain under 4 meV more in the first or 8 meV in the second, and that gain is counted. One that runs out of steps may have up to 50 meV left. The size correction (after Kumagai and Oba) uses a static permittivity of 10.1 to 10.4 by axis.", "At a charge of 0 or above, the vacancy's holes can bond the anions around it in many ways. So further starting structures brought those anions together, or moved one towards the empty site. The most promising new structures, if any, were also relaxed in r²SCAN, and count where it finds them clearly lower. A still lower one isn't ruled out.", "Only the nearest neighbours are listed, so longer bonds may be left out.", "The remaining notes are on the crystal's structure and ground state.", "The gap of an oxide of Zn, Cd, In or tetravalent Sn in r²SCAN is often half the real one."], "caution": "Some of these results are doubtful; see the notes after them.", "structure": {"cell": {"a": 3.276, "c": 23.46}, "sites": [["Cd", "2a", 0, 0, 0], ["Zn", "4e", 0, 0, 0.2028], ["Zn", "4e", 0, 0, 0.3914], ["O", "2c", 0, 0.5, 0.25], ["O", "4f", 0, 0.5, 0.0615], ["O", "4f", 0, 0.5, 0.6557]], "relaxed_in": "r²SCAN", "starting_structure": "a calculated one, made by putting other elements into a structure from the Materials Project or the Crystallography Open Database and relaxing it with the learned potential PET-OMat"}, "values": {"host_band_gap_eV": 1.89, "stable_charges": [2, 0, -1, -2], "further_charges_may_be_stable": true, "transition_levels": [{"charges": "+2/0", "above_valence_band_eV": 0.51, "below_conduction_band_eV": 1.38}, {"charges": "0/-1", "above_valence_band_eV": 1.01, "below_conduction_band_eV": 0.87}, {"charges": "-1/-2", "above_valence_band_eV": 1.03, "below_conduction_band_eV": 0.85}]}, "ground_state": {"method": "r²SCAN", "program": "our DFT code", "energy_above_hull_meV_per_atom": 38, "magnetic_order": "none"}, "notes_on_the_results": {"notes": ["VASP then ran HSE06 on four of the defect's structures and on the perfect cell, with the atoms held. Those are the states that were stable in r²SCAN or might become so, and the hybrid hasn't tested any other charge. The valence-band top is the perfect cell's highest level, moved by r²SCAN's step from its k-point to the true top, and the gap of 1.9 eV is HSE06's by our DFT code.", "As the Fermi level rises through the gap, the defect's charge goes from +2 to 0, then −1, then −2. (+2/0) lies 0.51 eV above the valence-band top and 1.38 eV below the conduction-band bottom. It takes more than one electron at once, and there the charge +1 lies at most 0.51 eV higher (which is what a free hole adds to the charge of 0), so the size of any negative U isn't known. (0/−1) lies 1.01 eV above the valence-band top and 0.87 eV below the conduction-band bottom. (−1/−2) lies 1.03 eV above the valence-band top and 0.85 eV below the conduction-band bottom.", "Counting from the valence-band top, the study from r²SCAN's energies, in the same gap, has (+2/0) at 0.46 eV; (0/−1) unsettled at 0.79 eV; (−1/−2) at 1.11 eV. That study's energy at a charge of −1 isn't plain r²SCAN's, whose self-interaction tends to spread a carrier. The trapped hole's energy is taken from its orbital, as calculated in the same structure without that carrier.", "At a charge of −2, its 4 nearest O (at first 2.18 Å away) move about 0.05 Å outwards. At a charge of −1, with one unpaired electron and 76% of the atoms' spin on two O, its 4 nearest O (at first 2.18 Å away) move about 0.05 Å outwards. At a charge of 0, one Cd atom nearby moves 1.8 Å, to lie between two empty sites, and then has 5 O at 2.27 to 2.41 Å and 1 Zn at 2.76 Å, while one other Cd atom moves 1.1 Å away from the site, and two O have formed a bond of 1.53 Å. At a charge of +2, one O atom nearby moves 2.7 Å, into the empty site, and then has 2 O at 1.51 Å.", "At a charge of +2, HSE06 leaves a force of 1.2 eV/Å, net of any in the perfect cell, on an atom, so that state might gain up to some tenths of an eV by relaxing. With self-interaction taken out, the study in r²SCAN traps a hole 1.11 eV from the valence-band top, at a charge of −1. Methods can differ by half an eV or more on such a carrier, even on one structure.", "The charge −1 is stable by only 0.01 eV, which is within this method's error, so it may not be stable at all."]}, "run_times": {"this_property": ["Our DFT code, r²SCAN single point (10 atoms, 81 k-points): 4 s on 4 vCPUs (Intel Xeon 6975P-C).", "Our DFT code, HSE06 single point (10 atoms, 144 k-points): 15 min on 16 vCPUs (AMD EPYC).", "Our DFT code, r²SCAN single point with band energies (10 atoms, 243 k-points, bands at 4 k-points): 8 s on 4 vCPUs (AMD EPYC 9R45).", "Our DFT code, r²SCAN DFPT Γ-point phonons, permittivity and Born charges with their ground state (10 atoms, 288 k-points, 1,944-point k-mesh for the density and further k-points of its own for the field's response): 9.3 min on 4 vCPUs (Intel Xeon 6975P-C).", "pydefect, finite-size charge corrections, 23 runs: 2 to 5 s each on 4 vCPUs, summing to 60 s.", "Its runs, timed or not, include those on the perfect crystal, and the semilocal search for the defect's structures."]}}